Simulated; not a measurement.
{"formula": "Rb2LiCrI6", "space_group": "C2/m", "property": "relaxed structure and formation energy", "method": {"name": "r²SCAN+U+rVV10 (U = 1 eV on Cr)", "program": "our DFT code", "known_error": "On oxides and halides with a U in our tests, it missed measured formation enthalpies by 0.03 eV per atom and volumes by 2% on average. Its competing phases and elements may have used any of our builds. Put on one zero, their energies agreed within 0.13 meV per atom in nine of ten, but about one magnetic run in fifty ended in another state."}, "notes": ["A learned potential took the relaxation's first steps, and DFT finished it. No distortion of lower symmetry was looked for, except any that an order of spins or orbitals brings, so the crystal may be unstable against one.", "The values with spin–orbit coupling rest on a further run, with no atom moved and the spins started along c. All the others leave it out. In our tests on six compounds, our DFT code and VASP differed by 0.01 eV per atom on average in the coupling's effect on the formation energy.", "The hull is built from a list of measured and predicted phases of these elements, in the same method. Most of those were relaxed by a learned potential and then loosely by DFT, which in a few left the potential's cell as it was.", "The energies of the metals with a U, and of O₂, F₂ and Cl₂, each have a shift that is fitted to measured formation enthalpies.", "A label such as I1 counts that element's sites, in the structure's order.", "The formation energy is relative to bcc Rb, bcc Li, Cr's fitted energy and solid I₂.", "Our list of phases has no other structure of this formula, so none was compared.", "Its gap is called direct or indirect in the zone of the magnetic cell, which is twice as large as the crystal's primitive cell and folds its bands.", "In our tests on five chlorides and bromides, the gap in r²SCAN with a U was up to 1.5 eV too narrow.", "With spin–orbit coupling a gap in r²SCAN+U+rVV10 is usually too narrow, so it needn't be nearer the real one than the gap without.", "r²SCAN+U+rVV10 can choose the wrong magnetic order, or give one to a crystal that really has none."], "caution": "Some of these results are doubtful; see the notes after them.", "values": {"formation_energy_eV_per_atom": -1.184, "energy_above_hull_meV_per_atom": 7, "band_gap_eV": 1.35, "gap_is_direct": false, "least_direct_gap_eV": 1.4, "density_g_per_cm3": 4.42, "volume_Å3_per_atom": 37.23, "magnetic_order": "antiferromagnetic", "kind_of_order_is_decided_in_this_method": true, "net_moment_μB_per_formula_unit": 0.0, "formation_energy_with_spin_orbit_eV_per_atom": -1.171, "band_gap_with_spin_orbit_eV": 1.2, "dimensions_of_bonding": 3, "is_polar": false, "nearest_neighbours_Å": {"Cr–I": 2.76, "Li–I": 2.91, "Rb–I": 3.71}, "neighbours": {"Rb": "9 I at 3.71 to 4.00 Å [3 more I at 4.60 to 4.72 Å]", "Li": "6 I (2 at 2.91 and 4 at 2.93 Å) [LiI₆ octahedron, angles 83 to 97°]", "Cr": "6 I (4 at 2.76 and 2 at 2.77 Å) [CrI₆ octahedron]", "I1": "1 Cr at 2.77 Å, 1 Li at 2.91 Å and 3 Rb (1 at 3.72 and 2 at 4.00 Å)", "I2": "1 Cr at 2.76 Å, 1 Li at 2.93 Å and 3 Rb (1 at 3.71, 1 at 3.92 and 1 at 3.94 Å)"}, "shortest_distances_of_other_pairs_Å": {"Li–Cr": 3.5}, "lowest_mixture_of_other_formulas": [{"formula": "Rb2LiI3", "space_group": "Pnma", "share_of_atoms": 0.6, "formation_energy_eV_per_atom": -1.609, "structure_is_from": "Alexandria"}, {"formula": "CrI3", "space_group": "P3_112", "share_of_atoms": 0.4, "formation_energy_eV_per_atom": -0.566, "structure_is_from": "the Materials Project"}], "energy_above_that_mixture_meV_per_atom": 7}, "structure": {"cell": {"a": 13.514, "b": 7.971, "c": 7.006, "beta": 99.36}, "sites": [["Rb", "4i", 0.3338, 0, 0.2641], ["Li", "2a", 0, 0, 0], ["Cr", "2c", 0, 0, 0.5], ["I", "4i", 0.1672, 0, 0.7866], ["I", "8j", 0.0849, 0.2429, 0.2967]], "relaxed_in": "r²SCAN+U+rVV10 (U = 1 eV on Cr)", "before_relaxation": {"source": "a calculated one, made by putting other elements into a structure from the Materials Project or the Crystallography Open Database and relaxing it with the learned potential PET-OMat", "space_group": "P-3m1", "cell": {"a": 8.157, "c": 7.115}, "sites": [["Rb", "2d", "1/3", "2/3", 0.3083], ["Li", "1a", 0, 0, 0], ["Cr", "1b", 0, 0, 0.5], ["I", "6i", 0.1585, 0.8415, 0.728]]}}, "notes_on_the_results": {"notes": ["The crystal's relaxation began in space group P-3m1 with 10 atoms in the primitive cell, and didn't keep that symmetry.", "Through its 6 I, Li shares faces with 2 Cr. Through its 6 I, Cr shares faces with 2 Li. That count leaves out Rb.", "Occupations of the d shells' natural orbitals, out of 1 for each spin, with U = 1 eV on Cr: Cr, majority 0.99 × 3, 0.53, 0.50 and minority 0.24, 0.23, 0.06 × 3.", "Its band edges weren't searched for again with spin–orbit coupling, so its gap with that may be too wide."]}, "run_times": {"relaxation_and_ground_state": ["Our DFT code, r²SCAN+U+rVV10 single point, 5 runs (spin-polarised): from 13 s (10 atoms, 18 k-points, light settings) to 29 s (10 atoms, 48 k-points, light settings) on 4 vCPUs (Intel Xeon), summing to 1.8 min.", "Our DFT code, r²SCAN+U+rVV10 single point, 3 runs (20 atoms, spin-polarised, light settings): from 12 s (24 k-points) to 20 s (18 k-points) on 16 vCPUs, summing to 47 s.", "Our DFT code, r²SCAN+U+rVV10 relaxation, 5 runs (spin-polarised): from 9 s (10 atoms, 150 k-points, 2 steps) to 95 s (20 atoms, 72 k-points, 7 steps) on 16 vCPUs, summing to 2.6 min.", "Our DFT code, r²SCAN+U+rVV10 single point with band energies, 3 runs (20 atoms, spin-polarised): from 13 s (12 k-points, bands at 11 k-points) to 64 s (72 k-points, bands at 21 k-points) on 16 vCPUs, summing to 2.3 min.", "Our DFT code, r²SCAN+U+rVV10+SOC single point with band energies (20 atoms, 12 k-points, bands at 11 k-points): 70 s on 16 vCPUs (Intel Xeon).", "Together these used 2.0 vCPU-hours."]}}